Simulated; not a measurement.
{"material": "amorphous Al₀.₉Tm₀.₁O₁.₅ on GaN", "family": "amorphous insulators on GaN and silicon carbide", "design": {"channel": "GaN", "host": "Al", "guest": "Tm", "share": 0.1, "nitrogen": 0}, "what": "band alignment of amorphous Al₀.₉Tm₀.₁O₁.₅ on GaN(0001)", "method": "The line-up is the mean of 10 stacks in r²SCAN, and the insulator's edges are the median of 6 vibrating cells in dielectric-dependent PBE0. All were quenched with the learned potential PET-MAD. The channel's edges are HSE06's, with spin–orbit coupling. The code is our DFT code, but for the channel's lattice and spin–orbit shift and the permittivity, which are VASP's. The interfaces are abrupt, with no interlayer. A stack has a gap if r²SCAN gives it over 0.3 eV at its one k-point. The others are averaged in, and the barriers are unsound if they are the majority. VASP is version 6.6.1, in our patched build r9 for the channel, and our patched build r10 for the permittivity. Stacks and cells of the glass are tested by their structures, with limits of our own, and those that fail are left out of the means. A stack fails if no chain of bonds leads through its insulator, if it holds a molecule of N₂, or if it partly crystallised. A cell of the glass fails for either of the last two reasons, and also counts as partly crystallised if neighbouring cations' bond-order vectors q₆ overlap by over 0.5 on average. One with a bond between two anions is also run in r²SCAN on 2×2×2 k-points, and fails unless it has a gap of at least 0.5 eV there. Any that fail several tests are counted under only one. The method's own check against measurements was made without these tests. PET-MAD gives forces in two ways, as the gradient of its energy and by a quicker direct prediction, which needn't agree with it. The glass alone was quenched with the gradient. The stacks, and the glasses in the method's own check against measurements, were quenched with the direct forces. On average, the middles of the stacks' films are 92% as dense as the glass. The optical permittivity is from r²SCAN in VASP.", "check_against_measurements": {"summary": "Barriers for holes were compared with 18 photoemission values from three groups, mostly of simple oxides on GaN. A change of insulator within one group's values was 0.63 eV off, against 1.03 eV for predicting no change, but among the metal oxides alone it was hardly better than predicting no change. Barriers for electrons failed the same check (1.6 eV off, no better than no change), and oxynitrides, the interface's own dipole and the other properties are unchecked.", "properties": {"barrier for holes": {"bar": "missed, with an error in a change of 0.63 eV, where 0.5 was allowed and predicting no change gives 1.03", "least_change_taken_as_resolved": "0.65 eV"}}, "failed": {"barrier for electrons": "an error in a change of 1.63 eV, against a bar of 0.50 and 1.60 for predicting no change"}}, "known_limit": "Against 12 measured cases on GaN and SiC, ten of this method's conduction edges were within about 0.8 eV, as often high as low. MgO's was about 3 eV too low, and that of an oxide of Al and Ti 1.5 eV too high. So a change in the barrier for electrons between insulators was no better than predicting none. Where our DFT code holds a lanthanide's 4f shell in the core, it uses pslibrary's PAW files with an added f projector. That projector was set by agreement with VASP, so a repeat in VASP isn't wholly independent.", "caveats": ["The learned potential treated Tm as Lu. DFT has Tm with its 4f shell in the core, so the edges leave out any 4f levels.", "By our own rule, a cell is partly crystallised if its cations' strongest Bragg peak is over half a perfect crystal's. Glassy ones have 0.15 to 0.4 of it, and some lie between.", "The hybrid's gaps of these glasses can miss those of real films by about 2 eV either way. Silica's is 9.9 eV against a measured 8.9 (Afanas'ev and Stesmans, 2000), and MgO's barriers on GaN are 2.3 eV for holes and 0.1 for electrons, against a measured 1.2 and 2.8 (Supardan and colleagues, 2019)."], "against_photoemission": "This very pair wasn't compared. In the check's Al₂O₃ on GaN, the insulator's conduction edge over the channel's valence edge is 0.13 eV above the median of 3 series of measurements (whose values span 0.8 eV), and the barrier for holes is within 0.1 eV of the median of 2 series of measurements (whose values span 0.8 eV). This design may miss by another amount.", "percent_of_stacks_with_a_gap": 100.0, "channel_gap_ev": 3.154, "values": {"electron_barrier_ev": 2.5, "hole_barrier_ev": 1.366, "insulator_gap_ev": 7.019, "density_g_cm3": 3.791, "optical_permittivity": 2.82}, "standard_errors_of_sampling": {"electron_barrier_ev": 0.153, "hole_barrier_ev": 0.145, "insulator_gap_ev": 0.06, "density_g_cm3": 0.063, "optical_permittivity": 0.032}, "tests_of_the_structures": {"stacks": {"calculated": 10, "passed": 10}, "cells_of_the_glass": {"calculated": 6, "passed": 6}}, "definitions": "The barrier for holes is the channel's valence edge less the insulator's, and that for electrons is the insulator's conduction edge less the channel's. By our own rule, the glass's valence edge passes over one filled level for every 20 anions, which in oxides usually puts it 0.2 to 0.7 eV under the highest, and with nitrogen can put it further. Its conduction edge passes over up to as many empty levels that are spread over fewer than ten atoms.", "run_times": ["r²SCAN and HSE06 on the channel's crystal in our DFT code (4 atoms): 11 s on 16 vCPUs (Intel Xeon).", "melt and quench of the insulator on the channel with PET-MAD, 10 runs (302 atoms): 809 to 3,175 s each on 16 vCPUs (AMD EPYC, Intel Xeon).", "r²SCAN relaxation of the stack in our DFT code, 10 runs (392 atoms): 352 to 1,225 s each on 16 vCPUs (AMD EPYC, Intel Xeon).", "melt, quench and vibrations of the glass with PET-MAD, on its energy's gradient, 6 runs (120 atoms): 2,624 to 3,405 s each on 4 vCPUs (AMD EPYC, Intel Xeon).", "r²SCAN relaxation of the glass in our DFT code, 6 runs (120 atoms): 101 to 210 s each on 16 vCPUs (AMD EPYC, Intel Xeon).", "levels of the glass in our DFT code, once with HSE06 and twice with dielectric-dependent PBE0, 6 runs (120 atoms): 159 to 595 s each on 16 vCPUs (AMD EPYC, Intel Xeon)."]}